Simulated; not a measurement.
{"formula": "Ta3V", "space_group": "Cmcm", "property": "magnetic ground state among collinear orders", "method": {"name": "r²SCAN", "program": "dft", "known_error": "On metals of V to Ni other than oxides and halides in our tests, it told rightly whether a magnet has a net moment or is an antiferromagnet in 82 of 96, made strong magnets' net moments 14% too large on average, and gave moments to 13 of 22 that have no magnetic order. Its competing phases and elements may have used any of our builds. Put on one zero, their energies agreed within 0.13 meV per atom in nine of ten, but about one magnetic run in fifty ended in another state."}, "notes": ["The moments are spins alone, and a site's is that within a sphere whose radius is about 0.4 of its atom's shortest bond.", "A label such as Ta1 counts that element's sites, in the structure's order.", "The values with spin–orbit coupling rest on a further run, with no atom moved and the spins started along c. All the others leave it out.", "Plain r²SCAN's moments in the antiferromagnetic metals that we tested were about right where the measured ones are large, but 1 to 2 μB too high where those are about 2 μB or less. Plain r²SCAN also gives moments, small or large, to many metals that have no magnetic order."], "caution": "Some of these results are doubtful; see the notes after them.", "structure": {"cell": {"a": 6.485, "b": 9.238, "c": 4.59}, "sites": [["Ta", "4c", 0, 0.1254, 0.25], ["Ta", "8g", 0.2438, 0.3761, 0.25], ["V", "4c", 0, 0.6256, 0.25]], "relaxed_in": "r²SCAN", "starting_structure": "a calculated one from the Alexandria database"}, "values": {"magnetic_order": "antiferromagnetic", "kind_of_order_is_decided_in_this_method": true, "net_moment_μB_per_formula_unit": 0.0, "site_moments_μB": {"Ta1": [0.08, -0.08], "Ta2": [0.08, -0.08], "V": [1.55, -1.55]}, "with_spin_orbit": {"sizes_of_spin_moments_μB": {"V": 1.54}}, "without_it_on_the_same_k_points": {"sizes_of_spin_moments_μB": {"V": 1.54}}, "list_of_orders": [{"order": "the ground state's order (spins opposed in all of the V–V pairs at 3.27 Å, 1/3 at 4.57 Å and half at 5.63 Å)", "energy_meV_per_magnetic_atom": -68}, {"order": "spins opposed in all of the V–V pairs at 3.27 Å, 2/3 at 4.57 Å and none at 5.63 Å", "energy_meV_per_magnetic_atom": -31}, {"order": "spins opposed in all of the V–V pairs at 3.27 Å, none at 4.57 Å and all at 5.63 Å", "energy_meV_per_magnetic_atom": -30}, {"order": "spins opposed in half of the V–V pairs at 3.27 Å, 2/3 at 4.57 Å and half at 5.63 Å", "energy_meV_per_magnetic_atom": -14.3}, {"order": "parallel spins (1.2 μB on V)", "energy_meV_per_magnetic_atom": 0}]}, "ground_state": {"method": "r²SCAN", "program": "dft", "energy_above_hull_meV_per_atom": 74}, "notes_on_the_results": {"notes": ["By their coarse meshes of k-points, the list's energies can be several meV off.", "Spins are opposed in all of the V–V pairs at 3.26 Å and in 1/3 at 4.59 Å. The spins form (110) layers 1.3 to 4.0 Å apart, two up and two down.", "This is the lowest state found from ten collinear starts. The list's distances and energies, per V, are from rougher runs with fewer k-points, on the structure relaxed from parallel spins. With the two compared states relaxed and with the full k-points, this state lies 71 meV per V below parallel spins. The list leaves out further states, from −5.3 up.", "In its magnetic order, a distortion strains the crystal by up to 0.3% and shifts atoms by up to 0.01 Å, which is averaged out in the structure that is given."]}}